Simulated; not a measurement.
{"formula": "SrAg2SnSeS3", "space_group": "P1", "property": "dielectric response", "method": {"name": "r²SCAN perturbation theory for the field, and r²SCAN+rVV10 finite displacements for the vibrations, at 0 K", "program": "dft", "known_error": "In our tests against measurements, in r²SCAN, electronic permittivities over 5, in transition metals' compounds, were typically 16% too high (12 crystals), and static ones under 20 in those compounds were 13% off (10, mostly measured at room temperature)."}, "notes": ["In our tests on crystals that have gaps under 1.5 eV and no Pb or Bi, the electronic permittivity was up to 40% off.", "The indices and the reflectance, at normal incidence, hold well below the gap and above the vibrations, and the polarisability is by Clausius and Mossotti's relation. A single permittivity is a mean over directions, and the single index and the reflectance follow from the mean electronic permittivity. The principal indices are listed lowest first, and the birefringence is their spread.", "Tensors have x along a and y in the plane of a and b, and a Born tensor is that of the atom at its site's listed position, with a row for each direction of the field. An element's sites are numbered in the structure's order.", "The listed frequencies are harmonic, at Γ and transverse, with each degenerate set given once. Stability away from Γ wasn't calculated.", "The static permittivity is for a cell that keeps its shape, so it leaves out any part from a piezoelectric strain.", "The values leave out spin–orbit coupling.", "The remaining notes are on the crystal's structure and ground state.", "r²SCAN+rVV10 puts Cu's and Ag's filled d levels too high, so such a compound's gap is typically 0.6 to 1.1 eV too narrow, and can close."], "caution": "Some of these results are doubtful; see the notes after them.", "values": {"static_permittivity": 14.0, "electronic_permittivity": 6.71, "ionic_permittivity": 7.31, "refractive_index": 2.59, "principal_refractive_indices": [2.401, 2.635, 2.721], "birefringence": 0.32, "reflectance_below_the_gap": 0.196, "electronic_polarisability_Å3_per_formula_unit": 30.3, "static_permittivity_tensor": [[13.4, -2.0, -0.1], [-2.0, 13.4, 1.7], [-0.1, 1.7, 15.3]], "electronic_permittivity_tensor": [[6.53, -0.66, 0.2], [-0.66, 6.34, -0.11], [0.2, -0.11, 7.25]], "born_charges_e": [{"site": "Ag1", "mean": 1.11, "tensor": [[1.1, -0.41, 0.09], [-0.36, 1.03, -0.09], [-0.02, -0.03, 1.21]]}, {"site": "Ag2", "mean": 1.03, "tensor": [[0.92, -0.3, -0.09], [-0.35, 0.7, 0.06], [0.03, -0.06, 1.46]]}, {"site": "Sr", "mean": 2.73, "tensor": [[2.72, 0.15, -0.19], [0.16, 2.8, 0.09], [-0.17, 0.09, 2.67]]}, {"site": "Sn", "mean": 3.1, "tensor": [[3.07, 0.15, 0.28], [0.14, 3.12, -0.13], [0.27, -0.12, 3.11]]}, {"site": "Se", "mean": -1.83, "tensor": [[-1.42, -0.12, -0.15], [-0.04, -1.73, 0.07], [-0.01, -0.12, -2.35]]}, {"site": "S1", "mean": -2.08, "tensor": [[-2.53, 0.24, 0.2], [0.3, -1.93, 0.02], [-0.08, 0.13, -1.76]]}, {"site": "S2", "mean": -2.0, "tensor": [[-1.8, -0.15, -0.02], [-0.19, -1.58, 0.21], [0.21, 0.16, -2.61]]}, {"site": "S3", "mean": -2.07, "tensor": [[-2.07, 0.42, -0.12], [0.34, -2.41, -0.22], [-0.21, -0.05, -1.73]]}], "infrared_active_frequencies_cm-1": [47, 49, 54, 62, 69, 72, 87, 101, 114, 120, 132, 137, 161, 167, 215, 228, 251, 261, 336, 351, 352], "permittivity_that_each_adds": [0.18, 0.37, 0.15, 0.66, 0.03, 1.31, 0.62, 0.36, 0.32, 0.4, 0.36, 0.47, 0.87, 0.03, 0.05, 0.34, 0.17, 0.21, 0.06, 0.16, 0.21], "other_optical_frequencies_cm-1": [], "highest_polar_longitudinal_frequency_cm-1": 370}, "structure": {"cell": {"a": 6.285, "b": 6.317, "c": 6.347, "alpha": 111.69, "beta": 113.09, "gamma": 103.3}, "sites": [["Ag", "1a", 0, 0, 0], ["Ag", "1a", 0.3934, 0.3636, -0.0029], ["Sr", "1a", 0.193, 0.6754, 0.5077], ["Sn", "1a", 0.6808, 0.1618, 0.4901], ["Se", "1a", 0.0678, 0.551, 0.9087], ["S", "1a", 0.3046, 0.1856, 0.489], ["S", "1a", 0.6654, 0.1482, 0.1009], ["S", "1a", 0.7125, 0.7953, 0.5051]], "relaxed_in": "r²SCAN+rVV10", "starting_structure": "a calculated one from the Open Quantum Materials Database"}, "ground_state": {"method": "r²SCAN+rVV10", "program": "dft", "energy_above_hull_meV_per_atom": 29, "magnetic_order": "none"}, "notes_on_the_results": {"notes": ["The least direct gap is only 0.98 eV in r²SCAN+rVV10, whose gaps are usually too narrow, so the electronic permittivity and the figures that grow with it may be too large. In our tests r²SCAN's ε∞ was 7% above measurement in GaAs, but 29% in Cu₂O, whose band edge has d states.", "Of the 7.31 that the ions add to the mean permittivity, 1.31 comes from the vibration at 73 cm⁻¹ (kinetic energy 58% Sr and 27% Sn), 0.87 from that at 161 cm⁻¹ (73% S and 17% Sn) and 0.66 from that at 62 cm⁻¹ (50% Ag, 25% Sr and 14% Sn). The lowest vibration that adds 0.1 or more is at 47 cm⁻¹ (57% Ag, 18% Se and 17% Sr), and adds 0.18. The polar vibrations' mean frequency, weighted by what each adds and taken over inverse squares, is 86 cm⁻¹.", "The lowest optical vibration's kinetic energy is 57% Ag, 18% Se and 17% Sr, and the highest one's 81% S and 19% Sn."]}, "run_times": {"this_property": ["r²SCAN+rVV10 finite-difference Γ-point phonons with their ground state (8 atoms, 5×5×5 k-mesh): 3.6 min on 16 vCPUs (Intel Xeon).", "r²SCAN DFPT permittivity and Born charges with their ground state (8 atoms, 5×5×5 k-mesh, further k-points of its own for the field's response): 54 s on 16 vCPUs (AMD EPYC).", "Together these used 72 vCPU-minutes."]}}